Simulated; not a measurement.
{"formula": "Cu2HgGeS4", "space_group": "I-42m", "property": "point defect", "of": {"defect": "Cu on Hg's site"}, "method": {"name": "r²SCAN supercell at one k-point, searched from several starting structures in PBEsol, corrected for its size, and set against HSE06's band edges", "program": "VASP 6.6.1, with our DFT code for the band edges and the permittivity, and pydefect 0.10.1 for the correction", "known_error": "This sort of defect wasn't checked systematically, but donors' levels deeper than 0.1 eV were 0.4 eV from measured ones on average, and anion vacancies' 0.6 eV; formation energies were 0.5 eV off for Schottky and Frenkel pairs, nearly all in halides, and a like calculation of neutral oxygen vacancies was 0.8 eV off."}, "notes": ["Charges from +1 to −3 were calculated, in a supercell of 48 atoms whose images lie 10.2 Å apart. There, at one mean-value k-point, away from Γ, VASP relaxed 13 defect structures with PBEsol, and then, with r²SCAN, the best at each charge that the defect held. A relaxation stops, often at its first step in the second functional, once it is predicted to gain under 4 meV more in the first or 8 meV in the second, and that gain is counted. One that runs out of steps may have up to 50 meV left. The size correction (after Kumagai and Oba) uses a static permittivity of 12.3 to 15.0 by axis, from our DFT code's perturbation theory with r²SCAN. That functional gives this crystal a direct gap of only 0.31 eV, so the permittivity is a rough one, from a coarse k-mesh that avoids the points of high symmetry.", "Where Cu has a partly filled d or f shell, its levels are less sure, since r²SCAN misplaces such a shell.", "The remaining notes are on the crystal's structure and ground state.", "The ground state's two gaps alone don't show whether spin–orbit coupling has inverted the bands.", "r²SCAN puts Cu's and Ag's filled d levels too high, so such a compound's gap is typically 0.6 to 1.1 eV too narrow, and can close."], "values": {"host_band_gap_eV": 1.08, "stable_charges": [0, -1], "transition_levels": [{"charges": "0/-1", "above_valence_band_eV": 0.06, "below_conduction_band_eV": 1.02, "kind": "probably a shallow acceptor"}], "formation_energy_with_fermi_level_at_valence_band_top_eV": {"0": 0.78, "-1": 0.85}, "formation_energy_with_fermi_level_in_mid_gap_eV": 0.3, "growth_for_these_energies": {"favours_the_defect": "most", "chemical_potentials_from_elements_at_0_K_eV": {"Cu": -0.44, "Hg": -0.02}, "in_equilibrium_with": ["solid HgS from the Materials Project", "solid Cu₅Ge₂S₇ (structure by analogy)"]}, "opposite_growth": {"chemical_potentials_from_elements_at_0_K_eV": {"Cu": -0.43, "Hg": 0.0}, "in_equilibrium_with": ["elemental Hg", "solid GeS₂ from the Materials Project", "solid HgS from the Materials Project"], "adds_to_formation_energy_eV": 0.01}, "unpaired_electrons": {"0": 1, "-1": 0}}, "structure": {"cell": {"a": 5.507, "c": 10.492}, "sites": [["Cu", "4d", 0, 0.5, 0.25], ["Hg", "2a", 0, 0, 0], ["Ge", "2b", 0, 0, 0.5], ["S", "8i", 0.2251, 0.2251, 0.365]], "relaxed_in": "r²SCAN", "starting_structure": "a measured one from the Crystallography Open Database"}, "ground_state": {"method": "r²SCAN", "program": "our DFT code", "energy_above_hull_meV_per_atom": 0, "magnetic_order": "none"}, "notes_on_the_results": {"notes": ["Aligned by the mean electrostatic potential, HSE06's valence-band top lies 0.62 eV below r²SCAN's, and its conduction-band bottom 0.14 eV above r²SCAN's, whose gap is 0.33 eV with the supercell's settings. These values leave out spin–orbit coupling, which narrows the ground state's gap by 0.03 eV. Unless it is said below, a deep level stays put while those edges move, so its depth changes by that edge's shift.", "At a charge of 0 the hole has a wide orbital made of the band's own states, so that hole's energy is counted from the valence-band top, and moves with it from r²SCAN to HSE06.", "At a charge of −1, it has 4 S at 2.34 Å, where Hg had 4 S at 2.57 Å. At a charge of 0, with one unpaired electron, it has 4 S at 2.34 Å, where Hg had 4 S at 2.57 Å.", "With the Fermi level less than 0.24 eV below the conduction-band bottom its energy is below zero, so it would form until it had pushed the Fermi level back.", "The level (0/−1) is probably shallow, since nearly all of its depth is the correction for the cell's size. Places off the site weren't searched at a charge of −1, and so small an ion may lie lower at one. Only the nearest neighbours are listed, so longer bonds may be left out."]}, "run_times": {"this_property": ["Our DFT code, HSE06 single point with band energies (8 atoms, 5×5×5 k-mesh, bands at 2 k-points): 45 s on 16 vCPUs (AMD EPYC).", "Our DFT code, r²SCAN single point with band energies (8 atoms, 147 k-points, bands at 4 k-points): 6 s on 4 vCPUs (AMD EPYC).", "Our DFT code, r²SCAN DFPT permittivity and Born charges with their ground state (8 atoms, 75 k-points): 5.3 min on 4 vCPUs (AMD EPYC).", "Our DFT code, r²SCAN DFPT Γ-point phonons with their ground state (8 atoms, 75 k-points): 6.4 min on 16 vCPUs (AMD EPYC).", "pydefect, finite-size charge corrections, 12 runs: 2 to 3 s each on 4 vCPUs (Intel Xeon), summing to 26 s.", "Its runs, timed or not, include those on the perfect crystal, and any on an element, but not those behind its hull of competing phases."]}}